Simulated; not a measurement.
{"formula": "VO2", "space_group": "C2/m", "property": "magnetic ordering temperature, exchange couplings and magnons", "method": {"name": "r²SCAN+U (U = 1 eV on V) fit to collinear orders' energies, with a classical Monte Carlo", "program": "The DFT code and UppASD 6.0.2", "known_error": "On oxides and fluorides with a U it was mostly too low, and came within a quarter of the measured ordering temperature for 7 of 9 in our first test but only 1 of 11 in a second, where it gave 0.1 to 2 times the measured one, and it was far too high for a ferromagnetic iodide."}, "notes": ["The couplings are from the energies of collinear orders, with the relaxed crystal held. 24 runs were made, in cells of up to 36 atoms. The k-meshes have 48 to 96 points.", "The Curie–Weiss temperature is much rougher than an ordering temperature, and can have the wrong sign where couplings compete.", "A coupling's neighbours are the number of such pairs that an atom of its first site has, on average.", "With the same couplings, quantum spins S would have mean-field and Curie–Weiss temperatures (S + 1)/S times as large as these classical ones.", "With a U the couplings and magnons may still be too strong. Classical spins order too low, which can hide that in the temperature.", "An element's sites are numbered as they come in the structure.", "The remaining notes are on the crystal's structure and ground state.", "A crystal with this formula and space group has been made, but this one began from another, predicted structure, and needn't have the same arrangement of atoms.", "r²SCAN+U can choose the wrong magnetic order, or give one to a crystal that really has none.", "A U can give moments to a compound with one d electron that really has none, as it does the metal SrVO₃, and VO₂, whose ions really pair."], "caution": "Some of these results are doubtful; see the notes after them.", "structure": {"cell": {"a": 8.987, "b": 8.183, "c": 5.556, "beta": 93.97}, "sites": [["V", "2a", 0, 0, 0], ["V", "2d", 0, 0.5, 0.5], ["V", "8j", 0.2363, 0.1865, 0.2478], ["O", "4i", 0.1134, 0, 0.3063], ["O", "4i", 0.3839, 0, 0.2159], ["O", "8j", 0.1412, 0.1681, 0.9363], ["O", "8j", 0.1409, 0.3299, 0.4118]], "relaxed_in": "r²SCAN+U (U = 1 eV on V)", "starting_structure": "a calculated one from the Alexandria database"}, "values": {"curie_temperature_K": 100, "mean_field_temperature_K": 146, "curie_weiss_temperature_K": 141, "model_keeps_the_order": true, "magnon_bandwidth_meV": 140, "spin_wave_stiffness_meV_Å2": 123, "exchange_stiffness_pJ_per_m": 1.4, "mean_spins_with_what_they_induce_μB": {"V1": 1.0, "V2": 1.0, "V3": 1.0}, "chief_couplings": [{"pair": "V1–V3", "distance_Å": 2.89, "neighbours": 4, "J_meV": 3.4}, {"pair": "V1–V3", "distance_Å": 3.81, "neighbours": 4, "J_meV": 3.4}, {"pair": "V3–V3", "distance_Å": 2.97, "neighbours": 1, "J_meV": 11.4}, {"pair": "V3–V3", "distance_Å": 3.05, "neighbours": 1, "J_meV": 2.8}, {"pair": "V3–V3", "distance_Å": 4.61, "neighbours": 2, "J_meV": 0.7}, {"pair": "V2–V3", "distance_Å": 3.07, "neighbours": 4, "J_meV": 3.7}, {"pair": "V2–V3", "distance_Å": 3.67, "neighbours": 4, "J_meV": 8.4}, {"pair": "V2–V3", "distance_Å": 5.15, "neighbours": 4, "J_meV": 0.6}]}, "measured": ["Measured on V2O4 (rutile, P42/mnm): Curie-Weiss temperature -720 K (magnetic susceptibility).", "Measured on VO2 (P42/mnm): Curie-Weiss temperature -629 K (fit above the metal-insulator transition)."], "ground_state": {"method": "r²SCAN+U", "program": "dft", "energy_above_hull_meV_per_atom": 74, "magnetic_order": "ferromagnetic"}, "notes_on_the_results": {"notes": ["They are fitted to E = −Σ J e·e over pairs of unit vectors, so a positive J favours parallel spins. There are 16 couplings, out to 5.2 Å, which take in those of longer bonds. Of the couplings, 8 are too small to tell from none, and taken as none. The fit misses the energies by 0.49 meV per spin, where those energies span 26 meV per spin. With only 7 of the couplings it misses by 0.71, so the others may be standing in for something else, and the results are rough.", "All of one atom's couplings add up to: V1 +27.2, V2 +50.7, V3 +35.1 meV.", "In the model this order is stable against every small turn, so no spiral, canting or other order lies lower.", "The magnons are from linear spin-wave theory without anisotropy. Their stiffness is the geometric mean of three principal values that run from 76 to 170 meV Å².", "The remaining notes are on the crystal's structure and ground state.", "The crystal lies 74 meV per atom above another structure of this formula, one from our own calculations in space group P2_1/c.", "Another structure of this formula, a measured one (COD 3000344) in space group P2_1/c, lies 66 meV per atom below the crystal."]}, "run_times": {"this_property": ["r²SCAN+U single point, 24 runs (spin-polarised): from 9 s (18 atoms, 96 k-points) to 38 s (36 atoms, 48 k-points) on 16 vCPUs (AMD EPYC), summing to 8.2 min.", "UppASD, classical Heisenberg Monte Carlo temperature scan with the model's ground state and spin waves (6 spins and 28 couplings per cell, supercells of some thousands of spins): 17 s on 16 vCPUs (AMD EPYC).", "Together these used 2.3 vCPU-hours."]}}